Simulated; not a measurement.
{"material": "β-Al₀.₂₅In₀.₂₅Ga₁.₅O₃/β-In₀.₅Ga₁.₅O₃ on β-Al₀.₂₅In₀.₂₅Ga₁.₅O₃(010)", "family": "junctions of β-Ga₂O₃'s alloys", "design": {"substrate": "beta-Al0.25In0.25Ga1.5O3", "face": "010", "first": "beta-Al0.25In0.25Ga1.5O3", "second": "beta-In0.5Ga1.5O3"}, "junction": "β-Al₀.₂₅In₀.₂₅Ga₁.₅O₃/β-In₀.₅Ga₁.₅O₃ on β-Al₀.₂₅In₀.₂₅Ga₁.₅O₃(010)", "structure": "β-gallia", "substrate": "β-Al₀.₂₅In₀.₂₅Ga₁.₅O₃", "face": "(010)", "method": {"program": "dft", "version": "0.2.0 for most permittivities and relaxations of superlattices", "settings": "PAW at 520 eV. Each layer is relaxed in r²SCAN as a strained bulk crystal. Its band edges are those of a dielectric-dependent hybrid, which is PBE0 with its share of exact exchange set once to the inverse of the layer's electronic permittivity in r²SCAN. r²SCAN adds the shifts from a finer k-mesh and from spin–orbit coupling. The potentials at the atoms of an r²SCAN superlattice line up the two layers, whose middles are held while the interfaces relax, and the barriers are the mean of its two interfaces'."}, "check_against_measurements": {"summary": "The barrier for electrons was compared with 10 measured junctions of β-(Al,Ga)₂O₃ on β-Ga₂O₃ (Bhuiyan et al., 2020, 2021 and 2023; Wakabayashi et al., 2018), each a valence offset from photoemission plus measured gaps, with up to 52% Al, which was rounded to eighths. Its mean error was 0.07 eV in a value and 0.12 eV in a change between two junctions, but nine of the ten come from one laboratory and are uncertain by 0.15 to 0.2 eV, and four are on (100), which isn't offered here since its calculated value depends by up to 0.2 eV on where the alloy's cell is cut. The barrier for holes, on which the type of alignment rests, failed its check, and the face's effect, alloys with In or more Al, other substrates and the gaps are unchecked.", "properties": {"barrier for electrons": {"bar": "met", "least_change_taken_as_resolved": "0.2 eV"}}, "failed": {"barrier for holes": "an error in a change of 0.133 eV, against a bar of 0.06 and 0.125 for predicting no change"}}, "warnings": "An alloy is one small ordered cell, the interfaces are undoped, and the atoms don't vibrate. Whether a layer could be grown, or would relax its strain, separate or take another structure, is untested.", "definitions": "The barrier for electrons is the second layer's conduction edge less the first's, and that for holes is the first's valence edge less the second's. Of the four methods, the last is the result, and the only one that the check against measurements speaks of. The substrate only sets the lattice in the plane. Strain is positive under tension, against a lattice that in an alloy is interpolated linearly between calculated ones.", "barriers_from_the_first_layer_into_the_second_eV": {"r²SCAN": {"electrons": -0.428, "holes": 0.044}, "HSE06": {"electrons": -0.425, "holes": 0.036}, "dielectric-dependent hybrid": {"electrons": -0.462, "holes": -0.025}, "that hybrid with spin–orbit coupling": {"electrons": -0.462, "holes": -0.025}}, "calculated_alignment": "between straddling and staggered, as one barrier is under 0.1 eV", "layers": [{"material": "β-Al₀.₂₅In₀.₂₅Ga₁.₅O₃", "is_an_ordered_model_of_an_alloy": true, "strains_along_the_cell_vectors_in_the_plane_percent": [0.0, 0.0], "principal_strains_in_the_plane_percent": [0.0, 0.0], "strain_along_the_growth_percent": -0.11, "mean_bonds_A": {"In–O": 2.138, "Ga–O": 2.009, "Al–O": 1.953, "Ga–O in tetrahedra": 1.846}, "electronic_permittivity_r2scan": 3.7, "share_of_exact_exchange": 0.27, "orbitals_of_the_edges_r2scan": {"valence": {"O 2p": 0.985, "Ga 3d": 0.011}, "conduction": {"O 2s": 0.303, "O 2p": 0.037, "In 5s": 0.122, "Ga 4s": 0.486, "Ga 4p": 0.013, "Al 3s": 0.038}}, "gap_eV": {"r²SCAN": 2.907, "HSE06": 4.023, "dielectric-dependent hybrid": 4.943, "that hybrid with spin–orbit coupling": 4.944}, "structure_before_relaxing_A": {"symbols": ["O", "O", "O", "O", "O", "O", "O", "O", "O", "O", "O", "O", "In", "Ga", "Ga", "Al", "Ga", "Ga", "Ga", "Ga"], "cell": [[5.838, 0.0, 0.0], [-2.859369, 12.045265, 0.0], [0.0, 0.0, 3.07]], "positions": [[0.170384, 1.987469, 0.0], [2.792123, 2.083831, 0.0], [0.082119, 5.974451, 0.0], [2.896512, 6.070814, 0.0], [0.186507, 9.961434, 0.0], [2.808247, 10.057796, 0.0], [4.326197, 0.048181, 1.535], [1.616192, 3.938802, 1.535], [4.237931, 4.035164, 1.535], [-1.259301, 8.010101, 1.535], [1.362438, 8.106463, 1.535], [-1.347566, 11.997084, 1.535], [3.032682, 4.09539, 0.0], [-0.054052, 7.949875, 0.0], [1.375633, 1.927242, 1.535], [1.602998, 10.118023, 1.535], [4.383867, 1.084074, 0.0], [-1.405236, 10.961191, 0.0], [0.024449, 4.938559, 1.535], [2.954182, 7.106706, 1.535]]}, "structure_after_relaxing_A": {"symbols": ["O", "O", "O", "O", "O", "O", "O", "O", "O", "O", "O", "O", "In", "Ga", "Ga", "Al", "Ga", "Ga", "Ga", "Ga"], "cell": [[5.838, 0.0, 0.0], [-2.859369, 12.045265, 0.0], [0.0, 0.0, 3.066602]], "positions": [[0.116045, 1.82715, 0.0], [2.734775, 1.92973, 0.0], [0.149248, 6.06958, 0.0], [2.947449, 6.262261, 0.0], [0.217657, 9.993503, 0.0], [2.738168, 10.078665, 0.0], [4.30809, -0.066874, 1.533301], [1.507021, 3.863717, 1.533301], [4.409213, 4.040103, 1.533301], [-1.200898, 8.090508, 1.533301], [1.393173, 8.232829, 1.533301], [-1.392263, 11.906532, 1.533301], [3.017743, 4.115413, 0.0], [0.001959, 8.01616, 0.0], [1.304704, 1.792245, 1.533301], [1.579164, 10.138457, 1.533301], [4.330613, 0.953373, 0.0], [-1.44043, 10.889695, 0.0], [0.070753, 5.041457, 1.533301], [2.994123, 7.278145, 1.533301]]}}, {"material": "β-In₀.₅Ga₁.₅O₃", "is_an_ordered_model_of_an_alloy": true, "strains_along_the_cell_vectors_in_the_plane_percent": [-1.29, -1.89], "principal_strains_in_the_plane_percent": [-2.24, -1.14], "strain_along_the_growth_percent": 1.36, "mean_bonds_A": {"In–O": 2.137, "Ga–O": 2.018, "Ga–O in tetrahedra": 1.842}, "electronic_permittivity_r2scan": 3.83, "share_of_exact_exchange": 0.261, "orbitals_of_the_edges_r2scan": {"valence": {"O 2p": 0.985, "Ga 3d": 0.011}, "conduction": {"O 2s": 0.3, "O 2p": 0.029, "In 5s": 0.186, "Ga 4s": 0.472, "Ga 4p": 0.01}}, "gap_eV": {"r²SCAN": 2.523, "HSE06": 3.634, "dielectric-dependent hybrid": 4.456, "that hybrid with spin–orbit coupling": 4.457}, "structure_before_relaxing_A": {"symbols": ["O", "O", "O", "O", "O", "O", "O", "O", "O", "O", "O", "O", "In", "In", "Ga", "Ga", "Ga", "Ga", "Ga", "Ga"], "cell": [[5.838, 0.0, 0.0], [-2.859369, 12.045265, 0.0], [0.0, 0.0, 3.165188]], "positions": [[0.170384, 1.987469, 0.0], [2.792123, 2.083831, 0.0], [0.082119, 5.974451, 0.0], [2.896512, 6.070814, 0.0], [0.186507, 9.961434, 0.0], [2.808247, 10.057796, 0.0], [4.326197, 0.048181, 1.582594], [1.616192, 3.938802, 1.582594], [4.237931, 4.035164, 1.582594], [-1.259301, 8.010101, 1.582594], [1.362438, 8.106463, 1.582594], [-1.347566, 11.997084, 1.582594], [3.032682, 4.09539, 0.0], [-0.054052, 7.949875, 0.0], [1.375633, 1.927242, 1.582594], [1.602998, 10.118023, 1.582594], [4.383867, 1.084074, 0.0], [-1.405236, 10.961191, 0.0], [0.024449, 4.938559, 1.582594], [2.954182, 7.106706, 1.582594]]}, "structure_after_relaxing_A": {"symbols": ["O", "O", "O", "O", "O", "O", "O", "O", "O", "O", "O", "O", "In", "In", "Ga", "Ga", "Ga", "Ga", "Ga", "Ga"], "cell": [[5.838, 0.0, 0.0], [-2.859369, 12.045265, 0.0], [0.0, 0.0, 3.175579]], "positions": [[0.154606, 1.879715, 0.0], [2.729528, 1.920556, 0.0], [0.091243, 5.838445, 0.0], [2.887388, 6.20682, 0.0], [0.249102, 10.124709, -0.0], [2.824025, 10.16555, 0.0], [4.357183, 0.085746, 1.58779], [1.525569, 3.811137, 1.58779], [4.331264, 3.948113, 1.58779], [-1.352634, 8.097152, 1.58779], [1.453062, 8.234128, 1.58779], [-1.378553, 11.959518, 1.58779], [2.991961, 4.069554, 0.0], [-0.01333, 7.975711, 0.0], [1.311459, 1.809151, 1.58779], [1.667172, 10.236114, 1.58779], [4.360597, 1.03112, 0.0], [-1.381966, 11.014145, 0.0], [0.028137, 4.87938, 1.58779], [2.950494, 7.165885, 1.58779]]}}], "superlattice": {"thicknesses_A": {"β-Al₀.₂₅In₀.₂₅Ga₁.₅O₃": 10.7, "β-In₀.₅Ga₁.₅O₃": 11.1}, "atoms_held": [2, 5, 9, 12, 16, 19, 22, 25, 29, 32, 36, 39, 44, 47, 50, 53, 58, 61, 64, 67, 71, 74, 78, 81, 85, 88, 93, 96, 100, 103, 107, 110, 113, 116, 121, 124, 127, 130, 135, 138], "structure_before_relaxing_A": {"symbols": ["O", "O", "O", "O", "O", "O", "O", "O", "O", "O", "O", "O", "O", "O", "O", "O", "O", "O", "O", "O", "O", "O", "O", "O", "O", "O", "O", "O", "O", "O", "O", "O", "O", "O", "O", "O", "O", "O", "O", "O", "O", "O", "In", "In", "In", "In", "Ga", "Ga", "Ga", "Ga", "Ga", "Ga", "Al", "Al", "Al", "Al", "Ga", "Ga", "Ga", "Ga", "Ga", "Ga", "Ga", "Ga", "Ga", "Ga", "Ga", "Ga", "Ga", "Ga", "O", "O", "O", "O", "O", "O", "O", "O", "O", "O", "O", "O", "O", "O", "O", "O", "O", "O", "O", "O", "O", "O", "O", "O", "O", "O", "O", "O", "O", "O", "O", "O", "O", "O", "O", "O", "O", "O", "O", "O", "O", "O", "In", "In", "In", "In", "In", "In", "In", "Ga", "Ga", "Ga", "Ga", "Ga", "Ga", "Ga", "Ga", "Ga", "Ga", "Ga", "Ga", "Ga", "Ga", "Ga", "Ga", "Ga", "Ga", "Ga", "Ga", "Ga"], "cell": [[5.838, 0.0, 0.0], [-2.859369, 12.045265, 0.0], [0.0, 0.0, 21.847634]], "positions": [[0.116045, 1.82715, 0.0], [0.116045, 1.82715, 3.066602], [0.116045, 1.82715, 6.133204], [0.116045, 1.82715, 9.199806], [2.734775, 1.92973, 3.066602], [2.734775, 1.92973, 6.133204], [2.734775, 1.92973, 9.199806], [0.149248, 6.06958, 0.0], [0.149248, 6.06958, 3.066602], [0.149248, 6.06958, 6.133204], [0.149248, 6.06958, 9.199806], [2.947449, 6.262261, 3.066602], [2.947449, 6.262261, 6.133204], [2.947449, 6.262261, 9.199806], [0.217657, 9.993503, 0.0], [0.217657, 9.993503, 3.066602], [0.217657, 9.993503, 6.133204], [0.217657, 9.993503, 9.199806], [2.738168, 10.078665, 3.066602], [2.738168, 10.078665, 6.133204], [2.738168, 10.078665, 9.199806], [1.448721, 11.978391, 1.533301], [1.448721, 11.978391, 4.599903], [1.448721, 11.978391, 7.666505], [1.507021, 3.863717, 1.533301], [1.507021, 3.863717, 4.599903], [1.507021, 3.863717, 7.666505], [1.507021, 3.863717, 10.733107], [4.409213, 4.040103, 1.533301], [4.409213, 4.040103, 4.599903], [4.409213, 4.040103, 7.666505], [-1.200898, 8.090508, 1.533301], [-1.200898, 8.090508, 4.599903], [-1.200898, 8.090508, 7.666505], [-1.200898, 8.090508, 10.733107], [1.393173, 8.232829, 1.533301], [1.393173, 8.232829, 4.599903], [1.393173, 8.232829, 7.666505], [-1.392263, 11.906532, 1.533301], [-1.392263, 11.906532, 4.599903], [-1.392263, 11.906532, 7.666505], [-1.392263, 11.906532, 10.733107], [3.017743, 4.115413, 0.0], [3.017743, 4.115413, 3.066602], [3.017743, 4.115413, 6.133204], [3.017743, 4.115413, 9.199806], [0.001959, 8.01616, 3.066602], [0.001959, 8.01616, 6.133204], [0.001959, 8.01616, 9.199806], [1.304704, 1.792245, 1.533301], [1.304704, 1.792245, 4.599903], [1.304704, 1.792245, 7.666505], [1.579164, 10.138457, 1.533301], [1.579164, 10.138457, 4.599903], [1.579164, 10.138457, 7.666505], [1.579164, 10.138457, 10.733107], [4.330613, 0.953373, 0.0], [4.330613, 0.953373, 3.066602], [4.330613, 0.953373, 6.133204], [4.330613, 0.953373, 9.199806], [-1.44043, 10.889695, 3.066602], [-1.44043, 10.889695, 6.133204], [-1.44043, 10.889695, 9.199806], [0.070753, 5.041457, 1.533301], [0.070753, 5.041457, 4.599903], [0.070753, 5.041457, 7.666505], [2.994123, 7.278145, 1.533301], [2.994123, 7.278145, 4.599903], [2.994123, 7.278145, 7.666505], [2.994123, 7.278145, 10.733107], [0.154606, 1.879715, 12.320896], [0.154606, 1.879715, 15.496475], [0.154606, 1.879715, 18.672054], [2.729528, 1.920556, 12.320896], [2.729528, 1.920556, 15.496475], [2.729528, 1.920556, 18.672054], [2.729528, 1.920556, -0.0], [0.091243, 5.838445, 12.320896], [0.091243, 5.838445, 15.496475], [0.091243, 5.838445, 18.672054], [2.887388, 6.20682, 12.320896], [2.887388, 6.20682, 15.496475], [2.887388, 6.20682, 18.672054], [2.887388, 6.20682, -0.0], [0.249102, 10.124709, 12.320896], [0.249102, 10.124709, 15.496475], [0.249102, 10.124709, 18.672054], [2.824025, 10.16555, 12.320896], [2.824025, 10.16555, 15.496475], [2.824025, 10.16555, 18.672054], [2.824025, 10.16555, -0.0], [4.357183, 0.085746, 10.733107], [4.357183, 0.085746, 13.908686], [4.357183, 0.085746, 17.084265], [4.357183, 0.085746, 20.259844], [1.525569, 3.811137, 13.908686], [1.525569, 3.811137, 17.084265], [1.525569, 3.811137, 20.259844], [4.331264, 3.948113, 10.733107], [4.331264, 3.948113, 13.908686], [4.331264, 3.948113, 17.084265], [4.331264, 3.948113, 20.259844], [-1.352634, 8.097152, 13.908686], [-1.352634, 8.097152, 17.084265], [-1.352634, 8.097152, 20.259844], [1.453062, 8.234128, 10.733107], [1.453062, 8.234128, 13.908686], [1.453062, 8.234128, 17.084265], [1.453062, 8.234128, 20.259844], [-1.378553, 11.959518, 13.908686], [-1.378553, 11.959518, 17.084265], [-1.378553, 11.959518, 20.259844], [2.991961, 4.069554, 12.320896], [2.991961, 4.069554, 15.496475], [2.991961, 4.069554, 18.672054], [-0.01333, 7.975711, 12.320896], [-0.01333, 7.975711, 15.496475], [-0.01333, 7.975711, 18.672054], [-0.01333, 7.975711, -0.0], [1.311459, 1.809151, 10.733107], [1.311459, 1.809151, 13.908686], [1.311459, 1.809151, 17.084265], [1.311459, 1.809151, 20.259844], [1.667172, 10.236114, 13.908686], [1.667172, 10.236114, 17.084265], [1.667172, 10.236114, 20.259844], [4.360597, 1.03112, 12.320896], [4.360597, 1.03112, 15.496475], [4.360597, 1.03112, 18.672054], [-1.381966, 11.014145, 12.320896], [-1.381966, 11.014145, 15.496475], [-1.381966, 11.014145, 18.672054], [-1.381966, 11.014145, -0.0], [0.028137, 4.87938, 10.733107], [0.028137, 4.87938, 13.908686], [0.028137, 4.87938, 17.084265], [0.028137, 4.87938, 20.259844], [2.950494, 7.165885, 13.908686], [2.950494, 7.165885, 17.084265], [2.950494, 7.165885, 20.259844]]}, "structure_after_relaxing_A": {"symbols": ["O", "O", "O", "O", "O", "O", "O", "O", "O", "O", "O", "O", "O", "O", "O", "O", "O", "O", "O", "O", "O", "O", "O", "O", "O", "O", "O", "O", "O", "O", "O", "O", "O", "O", "O", "O", "O", "O", "O", "O", "O", "O", "In", "In", "In", "In", "Ga", "Ga", "Ga", "Ga", "Ga", "Ga", "Al", "Al", "Al", "Al", "Ga", "Ga", "Ga", "Ga", "Ga", "Ga", "Ga", "Ga", "Ga", "Ga", "Ga", "Ga", "Ga", "Ga", "O", "O", "O", "O", "O", "O", "O", "O", "O", "O", "O", "O", "O", "O", "O", "O", "O", "O", "O", "O", "O", "O", "O", "O", "O", "O", "O", "O", "O", "O", "O", "O", "O", "O", "O", "O", "O", "O", "O", "O", "O", "O", "In", "In", "In", "In", "In", "In", "In", "Ga", "Ga", "Ga", "Ga", "Ga", "Ga", "Ga", "Ga", "Ga", "Ga", "Ga", "Ga", "Ga", "Ga", "Ga", "Ga", "Ga", "Ga", "Ga", "Ga", "Ga"], "cell": [[5.838, 0.0, 0.0], [-2.859369, 12.045265, 0.0], [0.0, 0.0, 21.847634]], "positions": [[0.14049, 1.852685, -0.038315], [0.119749, 1.848836, 3.065136], [0.116045, 1.82715, 6.133204], [0.124471, 1.847284, 9.214941], [2.736272, 1.922804, 3.079965], [2.734775, 1.92973, 6.133204], [2.737734, 1.925573, 9.199971], [0.127449, 5.866095, -0.07326], [0.130156, 6.040935, 3.036144], [0.149248, 6.06958, 6.133204], [0.132724, 6.043895, 9.243679], [2.913887, 6.219958, 3.093692], [2.947449, 6.262261, 6.133204], [2.91436, 6.22255, 9.192433], [0.252784, 10.108939, 0.034358], [0.22406, 10.00984, 3.07504], [0.217657, 9.993503, 6.133204], [0.219357, 10.014289, 9.198677], [2.73784, 10.116794, 3.079201], [2.738168, 10.078665, 6.133204], [2.736098, 10.132911, 9.201756], [1.477089, 12.024969, 1.522646], [1.448721, 11.978391, 4.599903], [1.450329, 11.993545, 7.673285], [1.517684, 3.832239, 1.524841], [1.507021, 3.863717, 4.599903], [1.507189, 3.864981, 7.669192], [1.516193, 3.835746, 10.760071], [4.376736, 3.987329, 1.510713], [4.409213, 4.040103, 4.599903], [4.409097, 4.046529, 7.671862], [-1.278732, 8.102556, 1.678704], [-1.200898, 8.090508, 4.599903], [-1.201131, 8.07414, 7.652851], [-1.274085, 8.098629, 10.60598], [1.425356, 8.253084, 1.618008], [1.393173, 8.232829, 4.599903], [1.39747, 8.234321, 7.673136], [-1.383311, 11.936343, 1.53937], [-1.392263, 11.906532, 4.599903], [-1.3918, 11.91193, 7.666091], [-1.383973, 11.941099, 10.749524], [2.997135, 4.092278, -0.035506], [3.016919, 4.087632, 3.069571], [3.017743, 4.115413, 6.133204], [3.017399, 4.088621, 9.208798], [0.009613, 8.016001, 3.104055], [0.001959, 8.01616, 6.133204], [0.006493, 8.022844, 9.168076], [1.308708, 1.797173, 1.521971], [1.304704, 1.792245, 4.599903], [1.305528, 1.792527, 7.669504], [1.599751, 10.186067, 1.549595], [1.579164, 10.138457, 4.599903], [1.584173, 10.156199, 7.673844], [1.60146, 10.191833, 10.742076], [4.348088, 0.995921, -0.019574], [4.340456, 0.964801, 3.073655], [4.330613, 0.953373, 6.133204], [4.342271, 0.968569, 9.210786], [-1.432134, 10.898586, 3.062818], [-1.44043, 10.889695, 6.133204], [-1.432159, 10.914443, 9.215495], [0.053469, 4.955413, 1.531419], [0.070753, 5.041457, 4.599903], [0.073119, 5.045024, 7.679784], [2.96899, 7.235856, 1.568347], [2.994123, 7.278145, 4.599903], [2.993598, 7.262782, 7.673221], [2.96777, 7.239636, 10.721919], [0.138752, 1.852965, 12.333395], [0.154606, 1.879715, 15.496475], [0.153297, 1.873363, 18.667517], [2.731381, 1.925586, 12.317333], [2.729528, 1.920556, 15.496475], [2.728268, 1.912117, 18.671258], [2.732608, 1.920808, -0.023074], [0.126715, 5.868342, 12.365277], [0.091243, 5.838445, 15.496475], [0.098684, 5.848227, 18.655359], [2.927766, 6.258875, 12.305334], [2.887388, 6.20682, 15.496475], [2.899246, 6.210879, 18.674009], [2.932257, 6.250441, -0.0071], [0.247159, 10.11456, 12.262983], [0.249102, 10.124709, 15.496475], [0.254162, 10.121787, 18.660435], [2.787894, 10.130578, 12.262599], [2.824025, 10.16555, 15.496475], [2.828257, 10.150965, 18.667213], [2.792427, 10.118081, 0.038966], [4.333776, -0.014775, 10.76745], [4.348522, 0.066641, 13.914673], [4.357183, 0.085746, 17.084265], [4.351135, 0.056678, 20.242741], [1.5268, 3.805118, 13.908433], [1.525569, 3.811137, 17.084265], [1.528, 3.803673, 20.241186], [4.371831, 3.998773, 10.775761], [4.329881, 3.954069, 13.912241], [4.331264, 3.948113, 17.084265], [4.337964, 3.94412, 20.23448], [-1.349433, 8.126013, 13.894904], [-1.352634, 8.097152, 17.084265], [-1.355886, 8.143655, 20.264412], [1.425737, 8.26293, 10.671589], [1.446422, 8.239724, 13.900149], [1.453062, 8.234128, 17.084265], [1.446487, 8.236079, 20.256541], [-1.388056, 11.940127, 13.89744], [-1.378553, 11.959518, 17.084265], [-1.386763, 11.931544, 20.253922], [2.993441, 4.098083, 12.327953], [2.991961, 4.069554, 15.496475], [2.989588, 4.068169, 18.662877], [-0.022119, 7.979019, 12.284288], [-0.01333, 7.975711, 15.496475], [-0.016261, 7.979873, 18.672938], [-0.020969, 7.973207, 0.013759], [1.306911, 1.802733, 10.767413], [1.309696, 1.798653, 13.905743], [1.311459, 1.809151, 17.084265], [1.315633, 1.791224, 20.245419], [1.672786, 10.220809, 13.89886], [1.667172, 10.236114, 17.084265], [1.677493, 10.215077, 20.260287], [4.345032, 0.995379, 12.319357], [4.360597, 1.03112, 15.496475], [4.360107, 1.023928, 18.669603], [-1.409119, 10.977481, 12.317879], [-1.381966, 11.014145, 15.496475], [-1.378898, 10.999846, 18.661005], [-1.405871, 10.965708, -0.021125], [0.051731, 4.963829, 10.755002], [0.031115, 4.875664, 13.919198], [0.028137, 4.87938, 17.084265], [0.03409, 4.871857, 20.225336], [2.954841, 7.183744, 13.911212], [2.950494, 7.165885, 17.084265], [2.957096, 7.188685, 20.248177]]}}, "run_times": ["r²SCAN relaxation of a strained layer in the DFT code, 2 runs (20 atoms): 31 to 59 s each on 16 vCPUs (AMD EPYC).", "r²SCAN bands and permittivity of a strained layer in the DFT code, 2 runs (20 atoms): 86 to 122 s each on 16 vCPUs (AMD EPYC).", "r²SCAN, HSE06, dielectric-dependent hybrid and spin–orbit levels of a strained layer in the DFT code, 2 runs (20 atoms): 95 to 101 s each on 16 vCPUs (AMD EPYC).", "r²SCAN relaxation of the superlattice (140 atoms): 147 s on 16 vCPUs (AMD EPYC)."]}